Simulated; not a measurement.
{"formula": "Ti2ReOs", "space_group": "Fm-3m", "property": "Mössbauer parameters", "of": {"nucleus": "189Os"}, "method": {"name": "r²SCAN", "program": "dft", "known_error": "In our tests its isomer shifts missed 5 measured ones by 0.18 mm/s on average, of a range of 5.3."}, "notes": ["The parameters are for atoms at rest. They are calculated with harder PAW data than usual. Velocities are for the γ ray of 36.2 keV.", "The isomer shift is against a source of ¹⁸⁹Ir, from the density at the nucleus by a straight line that is fitted to the measured shifts of 5 sites. So few sites, none of them in an alloy, make the known error itself unsure, and three of them are complex ions, which we calculated in salts of our own choice.", "The values leave out spin–orbit coupling."], "values": {"sites": {"Os": {"isomer_shift_mm_per_s": -1.2, "quadrupole_coupling_mm_per_s": 0}}}, "structure": {"cell": {"a": 6.182}, "sites": [["Ti", "8c", 0.25, 0.25, 0.25], ["Re", "4a", 0, 0, 0], ["Os", "4b", 0.5, 0.5, 0.5]], "relaxed_in": "r²SCAN", "starting_structure": "a calculated one from the Materials Project"}, "ground_state": {"method": "r²SCAN", "program": "dft", "energy_above_hull_meV_per_atom": 22, "magnetic_order": "none"}, "notes_on_the_results": {"notes": ["By Löwdin's projections, Os's d orbitals hold 7.05 electrons. These counts move charge from anions to cations, so they compare only between sites with like neighbours, and to about 0.03 electron."]}, "run_times": {"this_property": ["r²SCAN single point with electric field gradients, 2 runs (4 atoms, 800 eV cutoff): 11 s (19×19×19 k-mesh) and 26 s (26×26×26 k-mesh) on 4 vCPUs (AMD EPYC).", "r²SCAN single point (4 atoms, 15×15×15 k-mesh): 4 s on 4 vCPUs (AMD EPYC).", "Together these used 2.7 vCPU-minutes."]}}